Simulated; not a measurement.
{"formula": "LaRuP", "space_group": "P2_13", "property": "plasma frequency and Fermi velocity", "method": {"name": "r²SCAN", "program": "The DFT code and BoltzTraP2 26.3.1", "known_error": "In our tests on 28 metals, its plasma frequencies missed the measured ones by 13% in the median and were mostly too high, most of all in the magnets Fe and FeSn, at 1.7 and 2.6 times the measured."}, "notes": ["BoltzTraP2 interpolated the bands from 60 irreducible k-points. The sums over the Fermi surface are at 300 K, without spin–orbit coupling. The plasma frequency is Drude's, unscreened. All electrons are taken to have one mean free path λ, which isn't calculated. Correlations that make electrons heavier are left out."], "structure": {"cell": {"a": 6.289}, "sites": [["La", "4a", 0.1173, 0.1173, 0.1173], ["Ru", "4a", 0.4216, 0.4216, 0.4216], ["P", "4a", 0.8352, 0.8352, 0.8352]], "relaxed_in": "r²SCAN", "starting_structure": "a calculated one from the Alexandria database"}, "values": {"plasma_frequency_eV": 2.13, "rms_fermi_velocity_1e5_m_per_s": 3.01, "resistivity_times_mean_free_path_1e-16_ohm_m2": 34.3}, "ground_state": {"method": "r²SCAN", "program": "dft", "energy_above_hull_meV_per_atom": 109, "magnetic_order": "none"}, "notes_on_the_results": {"notes": ["On their own k-mesh, these sums have 0.40 states per eV and atom at the Fermi level."]}, "run_times": {"this_property": ["r²SCAN single point with band energies (12 atoms, 250 k-points, bands at 35 k-points): 29 s on 4 vCPUs (AMD EPYC).", "r²SCAN single point with band energies, 2 runs (12 atoms, 250 k-points): 11 s (bands at 60 k-points) and 36 s (bands at 320 k-points) on 16 vCPUs (AMD EPYC).", "BoltzTraP2, band interpolation and Boltzmann transport, 2 runs (12 atoms, 5 bands): 3 s (35 irreducible k-points) and 3 s (60 irreducible k-points) on 4 vCPUs (Intel Xeon).", "Together these used 15 vCPU-minutes."]}}